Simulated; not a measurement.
{"formula": "CdSbS2Br", "space_group": "C2/m", "property": "relaxed structure and formation energy", "method": {"name": "r²SCAN+rVV10", "program": "dft", "known_error": "On compounds with a large volume per atom in our tests, it missed measured formation enthalpies by 0.06 eV per atom and volumes by 1.7% on average. Its competing phases and elements may have used any of our builds. Put on one zero, their energies agreed within 0.13 meV per atom in nine of ten, but about one magnetic run in fifty ended in another state."}, "notes": ["A learned potential took the relaxation's first steps, and DFT finished it. No distortion of lower symmetry was looked for, except any that an order of spins or orbitals brings, so the crystal may be unstable against one.", "The values with spin–orbit coupling rest on a further run, with no atom moved. All the others leave it out.", "The hull is built from a list of measured and predicted phases of these elements, in the same method. Most of those were relaxed by a learned potential and then loosely by DFT, which in a few left the potential's cell as it was.", "A label such as Cd1 counts that element's sites, in the structure's order.", "Our list of phases has no other structure of this formula, so none was compared.", "The gap in r²SCAN+rVV10 is typically 20 to 30% too narrow, by our tests."], "values": {"formation_energy_eV_per_atom": -0.65, "energy_above_hull_meV_per_atom": 0, "cohesive_energy_eV_per_atom": 3.0, "band_gap_eV": 1.88, "gap_is_direct": false, "least_direct_gap_eV": 1.91, "density_g_per_cm3": 5.12, "volume_Å3_per_atom": 24.52, "magnetic_order": "none", "formation_energy_with_spin_orbit_eV_per_atom": -0.643, "band_gap_with_spin_orbit_eV": 1.83, "least_direct_gap_with_spin_orbit_eV": 1.87, "dimensions_of_bonding": 3, "is_polar": false, "nearest_neighbours_Å": {"Sb–S": 2.49, "Cd–S": 2.6, "Cd–Br": 2.75}, "neighbours": {"Cd1": "6 S (2 at 2.60 and 4 at 2.76 Å) [CdS₆ octahedron, angles 82 to 98°]", "Cd2": "2 S at 2.70 Å and 4 Br at 2.75 Å [CdS₂Br₄ octahedron]", "Sb": "5 S (1 at 2.49, 2 at 2.63 and 2 at 2.96 Å)", "S1": "2 Cd at 2.60 and 2.70 Å and 2 Sb at 2.63 Å", "S2": "3 Sb (1 at 2.49 and 2 at 2.96 Å) and 2 Cd at 2.76 Å", "Br": "2 Cd at 2.75 Å (91° apart)"}, "shortest_distances_of_other_pairs_Å": {"Cd–Sb": 3.88, "Cd–Cd": 3.93, "Sb–Sb": 3.93}, "lowest_mixture_of_other_formulas": [{"formula": "Sb2S3", "space_group": "Pnma", "share_of_atoms": 0.5, "formation_energy_eV_per_atom": -0.319, "structure_is_from": "the Materials Project"}, {"formula": "CdBr2", "space_group": "P6_3mc", "share_of_atoms": 0.3, "formation_energy_eV_per_atom": -1.048, "structure_is_from": "the Materials Project"}, {"formula": "CdS", "space_group": "P6_3mc", "share_of_atoms": 0.2, "formation_energy_eV_per_atom": -0.786, "structure_is_from": "the Materials Project"}], "energy_above_that_mixture_meV_per_atom": -19}, "measured": ["Measured at 293 K: a = 12.938 Å, b = 3.931 Å, c = 9.661 Å and β = 91.11° (Wang et al., Chemistry of Materials, 2006; COD 4001492). The relaxed volume is 0.2% smaller. In the measured cell, the relaxed fractional coordinates put every atom within 0.02 Å of its measured place.", "Measured: volume 24.56 Å³/atom (293 K, diffraction)."], "structure": {"cell": {"a": 12.91, "b": 3.931, "c": 9.667, "beta": 91.53}, "sites": [["Cd", "2a", 0, 0, 0], ["Cd", "2c", 0, 0, 0.5], ["Sb", "4i", 0.2858, 0, 0.188], ["S", "4i", 0.084, 0, 0.7589], ["S", "4i", 0.3542, 0, 0.9493], ["Br", "4i", 0.3637, 0, 0.575]], "relaxed_in": "r²SCAN+rVV10", "before_relaxation": {"source": "a measured one from the Crystallography Open Database", "space_group": "C2/m", "cell": {"a": 12.938, "b": 3.931, "c": 9.661, "beta": 91.11}, "sites": [["Cd", "2a", 0, 0, 0], ["Cd", "2c", 0, 0, 0.5], ["Sb", "4i", 0.2867, 0, 0.1882], ["S", "4i", 0.0846, 0, 0.7588], ["S", "4i", 0.3542, 0, 0.9503], ["Br", "4i", 0.3649, 0, 0.5759]]}}, "notes_on_the_results": {"notes": ["Through its 6 S, Cd1 shares edges with 2 Cd and 6 Sb, and corners with 2 Cd (Cd–S–Cd 132°) and 4 Sb. Through its 2 S and 4 Br, Cd2 shares edges with 2 Cd, and corners with 2 Cd (Cd–S–Cd 132°) and 4 Sb. Through its 5 S, Sb shares edges with 3 Cd and 4 Sb, and corners with 4 Cd.", "The strongest bonds, judged by their lengths, form a three-dimensional network, which would be layers without the Sb–S bonds of 2.96 Å or more.", "The formation energy is relative to hcp Cd, rhombohedral Sb, orthorhombic S₈ and solid Br₂.", "The relaxed crystal is itself among the listed phases, one from the Materials Project, and the Materials Project or the COD lists a sample in its space group.", "No moments survive from a start with parallel spins.", "The band gap is indirect, from a point near k = (0.97, 0, 0.29) to a point near k = (0.67, 0, −0.01). At their nearest, the two edges' k-points lie 0.24 Å⁻¹ apart. The least direct gap lies at the zone-boundary point k = (1, 0, 0). Here k is in the reciprocal axes of the conventional cell."]}, "run_times": {"relaxation_and_ground_state": ["r²SCAN+rVV10 single point (10 atoms, 40 k-points, spin-polarised): 5 s on 16 vCPUs (AMD EPYC).", "r²SCAN+rVV10 single point (10 atoms, 24 k-points): 7 s on 4 vCPUs (Intel Xeon 6975P-C).", "r²SCAN+rVV10 relaxation (10 atoms, 40 k-points, 8 steps): 21 s on 4 vCPUs (AMD EPYC).", "r²SCAN+rVV10 relaxation (10 atoms, 160 k-points, 2 steps): 3 s on one H100 GPU.", "r²SCAN+rVV10 single point with band energies, 3 runs (10 atoms, 40 k-points): from 8 s (bands at 36 k-points) to 30 s (bands at 88 k-points) on 4 vCPUs, summing to 47 s.", "r²SCAN+rVV10 single point with band energies (10 atoms, 40 k-points, bands at 11 k-points): 3 s on one H100 GPU.", "r²SCAN+rVV10+SOC single point with band energies (10 atoms, 24 k-points, bands at 13 k-points): 14 s on 4 vCPUs (Intel Xeon 6975P-C).", "Together these used 7.3 vCPU-minutes and 6 s of an H100."]}}